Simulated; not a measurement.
{"formula": "AuO", "space_group": "I4_1/a", "property": "relaxed structure and formation energy", "method": {"name": "r²SCAN", "program": "dft", "known_error": "On oxides and halides in our tests, it missed measured formation enthalpies by 0.07 eV per atom and volumes by 1% on average. Its competing phases and elements may have used any of our builds. Put on one zero, their energies agreed within 0.13 meV per atom in nine of ten, but about one magnetic run in fifty ended in another state."}, "notes": ["A learned potential took the relaxation's first steps, and DFT finished it. No distortion of lower symmetry was looked for, except any that an order of spins or orbitals brings, so the crystal may be unstable against one.", "The values with spin–orbit coupling rest on a further run, with no atom moved. All the others leave it out.", "The hull is built from a list of measured and predicted phases of these elements, in the same method. Most of those were relaxed by a learned potential and then loosely by DFT, which in a few left the potential's cell as it was.", "In our tests the cohesive energies of 22 transition metals missed by 0.4 eV per atom on average, and a compound carries its elements' errors in proportion.", "A label such as Au1 counts that element's sites, in the structure's order.", "The formation energy is relative to fcc Au and O₂ molecules."], "caution": "Some of these results are doubtful; see the notes after them.", "structure": {"origin_choice": 2, "cell": {"a": 6.821, "c": 9.818}, "sites": [["Au", "8c", 0, 0, 0], ["Au", "8d", 0, 0, 0.5], ["O", "16f", 0.1115, 0.0032, 0.1907]], "relaxed_in": "r²SCAN", "before_relaxation": {"source": "a guess, made by putting other elements into another crystal's structure, and relaxing or resizing it with learned potentials", "space_group": "I4_1/a", "origin_choice": 2, "cell": {"a": 6.806, "c": 9.902}, "sites": [["Au", "8c", 0, 0, 0], ["Au", "8d", 0, 0, 0.5], ["O", "16f", 0.1119, 0.0021, 0.1894]]}}, "values": {"formation_energy_eV_per_atom": -0.081, "energy_above_hull_meV_per_atom": 39, "cohesive_energy_eV_per_atom": 3.21, "band_gap_eV": 0.52, "gap_is_direct": false, "least_direct_gap_eV": 0.82, "density_g_per_cm3": 12.39, "volume_Å3_per_atom": 14.28, "magnetic_order": "none", "formation_energy_with_spin_orbit_eV_per_atom": -0.089, "band_gap_with_spin_orbit_eV": 0.5, "least_direct_gap_with_spin_orbit_eV": 0.75, "dimensions_of_bonding": 3, "is_polar": false, "nearest_neighbours_Å": {"Au–O": 2.02}, "neighbours": {"Au1": "4 O at 2.02 Å [AuO₄ square]", "Au2": "2 O at 2.05 Å (180° apart) [4 more O at 3.07 to 3.13 Å]", "O": "3 Au (2 at 2.02 and 1 at 2.05 Å)"}, "shortest_distances_of_other_pairs_Å": {"Au–Au": 3.41}, "lowest_mixture_of_other_formulas": [{"formula": "Au2O3", "space_group": "Fdd2", "share_of_atoms": 0.833, "formation_energy_eV_per_atom": -0.144, "structure_is_from": "the Materials Project"}, {"formula": "Au", "share_of_atoms": 0.167}], "energy_above_that_mixture_meV_per_atom": 39}, "notes_on_the_results": {"notes": ["With a gap as narrow as this crystal's, r²SCAN can put the wrong valley lowest, as it does in Ge.", "Through its 4 O, Au1 shares corners with 8 Au (Au–O–Au 114 to 117°). Through its 2 O, Au2 shares corners with 4 Au (Au–O–Au 114 to 115°).", "Another structure of this formula, one from OQMD in space group C2/c, lies 35 meV per atom below the crystal. That structure has a formation energy of −0.116 eV per atom and 16.0 Å³ per atom, and is listed with 8 atoms in its primitive cell. On its own mesh of k-points, that structure's gap is zero in r²SCAN.", "The relaxed crystal is itself among the listed phases, one built by analogy with a form of AgO.", "No moments survive from a start with parallel spins.", "The band gap is indirect, from Γ to a point near k = (0, 0, 0.51). The least direct gap lies at a point near k = (0.03, 0, 0.34). Here k is in the reciprocal axes of the conventional cell.", "In our tests on compounds of Rh, Ir, Pd, Pt or Au with oxygen or a halogen, so narrow a gap in r²SCAN was typically 45 to 65% narrower than HSE06's, which may itself be too wide."]}, "run_times": {"relaxation_and_ground_state": ["The learned potential PET-MAD, first guess at the structure, which DFT may not use (16 atoms): 14 s on 4 vCPUs (Intel Xeon).", "r²SCAN single point, 4 runs (16 atoms): from 11 s (4×4×4 k-mesh) to 27 s (4×4×4 k-mesh, spin-polarised) on 4 vCPUs (Intel Xeon), summing to 82 s.", "r²SCAN relaxation (16 atoms, 75 k-points, 5 steps): 5 s on 16 vCPUs (Intel Xeon).", "r²SCAN single point with band energies (16 atoms, 5×5×5 k-mesh, bands at 78 k-points): 22 s on 16 vCPUs (Intel Xeon).", "r²SCAN single point with band energies, 2 runs (16 atoms, 5×5×5 k-mesh): 16 s (bands at 15 k-points) and 20 s (bands at 33 k-points) on 4 vCPUs (Intel Xeon).", "r²SCAN+SOC single point with band energies (16 atoms, 4×4×4 k-mesh, bands at 11 k-points): 21 s on 16 vCPUs (Intel Xeon).", "Together these used 22 vCPU-minutes."]}}